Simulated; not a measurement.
{"formula": "VRh6Ga5", "space_group": "Cmmm", "property": "orbital make-up of the electronic states", "method": {"name": "r²SCAN, with Löwdin's projections of the states", "program": "our DFT code", "known_error": "In our tests on 61 crystals, our DFT code and VASP agreed within 0.05 eV on a centre and 1 point on a share nine times in ten, but another choice of orbitals often changes a share by 10 to 60% of itself, and typically moves a centre by 0.1 eV, or by 0.3 for an early metal's d and 0.7 for a metal's p."}, "notes": ["Our DFT code projects the states on free atoms' orbitals, made orthogonal by Löwdin's method, and our own script averages over energy, so counts and shares are approximate.", "A shell's centre is the mean energy of the middle 80% of its filled states, over all its element's atoms, and its marks are the means around their 10% and 90% points. Its count includes its share of the bonds, so a formally empty shell has one too.", "Energies are from the Fermi level, and states are counted down to −12 eV, or −17 for V 3d, Ga 4s and Ga 4p. A shell may have gaps between its marks, so its centre is a mean and needn't be a level. Weight in a distant band can pull a mark far out, and the centre too.", "Densities of states are of both spins, and are converged to about 5%, except beside narrow peaks and in dips. Those at the Fermi level are averaged over about 0.1 eV, so beside a steep edge they take in its tail.", "The rest of the states lies in shells that aren't named, such as most elements' outer s, or in no orbital, as between the atoms. Most metals' empty p shells aren't projected on, so their neighbours' counts and shares take in part of that weight.", "The remaining notes are on the crystal's structure and ground state.", "r²SCAN can give a metal moments that are too large, or that the real one lacks, and can choose the wrong order."], "values": {"filled_shells": {"V 3d": {"electrons_per_atom": 3.7, "centre_eV": -1.84, "lower_mark_eV": -4.9, "upper_mark_eV": -0.3}, "Rh 4d": {"electrons_per_atom": 8.4, "centre_eV": -3.24, "lower_mark_eV": -5.5, "upper_mark_eV": -1.6}, "Ga 4s": {"electrons_per_atom": 1.0, "centre_eV": -8.16, "lower_mark_eV": -10.2, "upper_mark_eV": -4.5}, "Ga 4p": {"electrons_per_atom": 2.1, "centre_eV": -4.69, "lower_mark_eV": -8.5, "upper_mark_eV": -1.8}}, "states_at_the_fermi_level_per_eV_per_atom": 0.32, "mean_states_per_eV_per_atom_in_ranges_from_the_fermi_level": {"−1.5 to 0 eV": 0.37, "−0.3 to 0 eV": 0.37, "0 to 0.3 eV": 0.44, "0 to 1.5 eV": 0.54}, "shares_at_the_fermi_level_percent": {"Rh 4d": 58, "V 3d": 19, "Ga 4p": 17, "Ga 4s": 2, "the rest": 5}, "states_at_the_fermi_level_per_eV_per_atom_of_its_element": {"V 3d": 0.72, "Rh 4d": 0.37, "Ga 4s": 0.014, "Ga 4p": 0.13}}, "structure": {"cell": {"a": 4.242, "b": 12.75, "c": 6.044}, "sites": [["V", "2a", 0, 0, 0], ["Rh", "4l", 0, 0.5, 0.2582], ["Rh", "8n", 0, 0.1694, 0.2515], ["Ga", "2d", 0, 0, 0.5], ["Ga", "4i", 0, 0.339, 0], ["Ga", "4j", 0, 0.3342, 0.5]], "relaxed_in": "r²SCAN", "starting_structure": "a calculated one from the Alexandria database"}, "ground_state": {"method": "r²SCAN", "program": "our DFT code", "energy_above_hull_meV_per_atom": 3, "magnetic_order": "antiferromagnetic"}, "notes_on_the_results": {"notes": ["Within 1.5 eV of the Fermi level the density of states, per eV and atom and averaged over about 0.1 eV, is highest (0.78) at −0.35 eV. It stays above half of that from −0.47 to −0.18 eV. Within 1.5 eV of the Fermi level it is lowest (0.22) at −0.65 eV."]}, "run_times": {"this_property": ["Our DFT code, r²SCAN single point with density of states (24 atoms, 180 k-points, 968-point k-mesh for the density of states, spin-polarised): 9.8 min on 16 vCPUs (AMD EPYC)."]}}